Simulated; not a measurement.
{"formula": "BaPbO3", "space_group": "Imma", "property": "elastic stiffness", "method": {"name": "r²SCAN, from the stresses under strains of about 1% with the atoms relaxed, at 0 K", "program": "dft", "known_error": "In our tests of r²SCAN on semiconductors and insulators without moments, the bulk modulus was typically 6% from the measured one (167 crystals), and the shear modulus 4%, mostly too high (57). The strained cells have tetrahedra with Blöchl's correction."}, "notes": ["The constants are the independent ones, in Voigt's notation, with x along a and y in the plane of a and b.", "The first three moduli are a polycrystal's, as Hill's means of Reuss's and Voigt's bounds, and they give the sound speeds and the Debye temperature. The hydrostatic bulk modulus is a single crystal's, in the limit of zero pressure. The minimum conductivity is Cahill's estimate of what vibrations alone would carry in the same solid fully disordered, at high temperature, and isn't the crystal's.", "An elastically stable crystal can still have unstable vibrations.", "The values leave out spin–orbit coupling."], "caution": "The crystal's structure or ground state is in some doubt; see the notes after the results.", "values": {"bulk_modulus_GPa": 118, "shear_modulus_GPa": 41.4, "young_modulus_GPa": 111, "poisson_ratio": 0.34, "elastically_stable": true, "elastic_constants_GPa": {"C11": 204, "C12": 64.2, "C13": 80.1, "C22": 200, "C23": 79.5, "C33": 213, "C44": 51.3, "C55": 24.1, "C66": 22.7}, "density_g_per_cm3": 8.26, "hydrostatic_bulk_modulus_GPa": 118, "bulk_modulus_bounds_GPa": [118, 118], "shear_modulus_bounds_GPa": [36.9, 45.9], "universal_anisotropy_index": 1.2, "bulk_over_shear_modulus": 2.86, "young_moduli_along_x_y_z_GPa": [167, 164, 166], "linear_compressibilities_along_x_y_z_per_TPa": [2.98, 3.08, 2.42], "longitudinal_sound_speed_km_per_s": 4.58, "transverse_sound_speed_km_per_s": 2.24, "mean_sound_speed_km_per_s": 2.51, "debye_temperature_K": 298, "minimum_lattice_thermal_conductivity_W_per_m_K": 0.8}, "measured": ["Measured on BaPbO3 (phase not stated): Debye temperature 166 K (oxygen-deficient, n-type).", "Measured on BaPbO3 (perovskite type): density 8.352 g/cm³ (X-ray cell volume).", "Measured on BaPbO3 (perovskite, Pm-3m): density 8.3 g/cm³."], "structure": {"cell": {"a": 6.046, "b": 8.536, "c": 6.118}, "sites": [["Ba", "4e", 0, 0.25, 0.4953], ["Pb", "4a", 0, 0, 0], ["O", "4e", 0, 0.25, 0.9352], ["O", "8g", 0.25, 0.0361, 0.25]], "relaxed_in": "r²SCAN", "starting_structure": "a calculated one from the Materials Project"}, "ground_state": {"method": "r²SCAN", "program": "dft", "energy_above_hull_meV_per_atom": 0, "magnetic_order": "none"}, "notes_on_the_results": {"notes": ["The remaining notes are on the crystal's structure and ground state.", "The crystal's relaxation began in space group C2/m with 10 atoms in the primitive cell, and ended within 0.03 Å of the higher symmetry of space group Imma.", "In r²SCAN, a gap as narrow as this crystal's is often half the real one, or less."]}, "run_times": {"this_property": ["r²SCAN relaxation in a fixed cell for the elastic constants, 9 runs (10 atoms, 11×11×11 k-mesh): from 20 s (1 step) to 62 s (5 steps) on 16 vCPUs (AMD EPYC), summing to 5.3 min.", "r²SCAN single point for the elastic constants (10 atoms, 11×11×11 k-mesh): 17 s on 16 vCPUs (AMD EPYC).", "Together these used 89 vCPU-minutes."]}}